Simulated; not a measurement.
{"formula": "MoSeS", "space_group": "P-3m1", "property": "quasiparticle band gap", "method": {"name": "G₀W₀ from r²SCAN, without phonons or spin–orbit coupling, but for the values that name the coupling", "program": "dft", "known_error": "In our tests on nine chalcogenides, nitrides and silicides of early transition metals, G₀W₀ from r²SCAN missed the measured gap by 0.15 eV on average, and was usually too wide."}, "notes": ["For the gap with spin–orbit coupling, each band edge is moved as the coupling moves it in r²SCAN.", "The DFT code gives the quasiparticle levels, and our own scripts extrapolate them in plane waves and k-points and interpolate them onto a denser mesh of k-points.", "Coordinates of k are in the reciprocal axes of the conventional cell."], "values": {"band_gap_eV": 1.21, "gap_type": "indirect", "valence_top_at": "Γ", "conduction_bottom_at": "near k = (0.18, 0.18, 0)", "least_direct_gap_eV": 1.9, "least_direct_gap_at": "H", "numerical_error_eV": 0.07, "quasiparticle_weight_at_valence_top": 0.74, "quasiparticle_weight_at_conduction_bottom": 0.75, "gap_between_the_same_states_in_r²SCAN_eV": 0.87, "gap_between_the_same_states_with_bare_exchange_eV": 5.6, "band_gap_with_spin_orbit_eV": 1.21, "least_direct_gap_with_spin_orbit_eV": 1.81}, "measured": ["Measured on MoSSe (P3m1): band gap 1.96 eV (film, 1 layer, 13 K, scanning tunnelling spectroscopy).", "Measured on MoSeS (P3m1): optical gap 1.78 eV (film, 1 layer, 0 K, photoluminescence of the neutral exciton).", "Measured on MoSSe (P3m1): optical gap 1.68 eV (film, 1 layer, photoluminescence)."], "structure": {"cell": {"a": 3.241, "c": 12.871}, "sites": [["Mo", "2c", 0, 0, 0.2375], ["Se", "2d", "1/3", "2/3", 0.3688], ["S", "2d", "1/3", "2/3", 0.1193]], "relaxed_in": "r²SCAN+rVV10", "starting_structure": "a calculated one from the Materials Project"}, "ground_state": {"method": "r²SCAN+rVV10", "program": "dft", "energy_above_hull_meV_per_atom": 16, "band_gap_eV": 0.85, "magnetic_order": "none"}, "notes_on_the_results": {"notes": ["G₀W₀ starts from r²SCAN without rVV10, whose gap on this structure is 0.87 eV.", "On 144 k-points, with the screening and the empty bands cut off at 100 eV, G₀W₀'s gap is an unconverged 1.15 eV. Extrapolating the mesh, from 72 and 144 points, changes that by −0.01 eV. Extrapolating the basis, by runs with harder PAW files and cutoffs of up to 260 eV on a coarser mesh, and by a remainder that is fitted to higher cutoffs in small cells, changes it by +0.07 eV. An edge lies between the mesh's points, where the correction is interpolated. The numerical error is about ±0.07 eV, mostly from the basis.", "Spin–orbit coupling changes r²SCAN's gap by under 0.02 eV."]}, "run_times": {"this_property": ["G₀W₀@r²SCAN quasiparticle energies with their ground state, 5 runs (6 atoms): from 5 s (9 k-points, 322 bands, 105 eV screening cutoff) to 25 s (72 k-points, 302 bands, 100 eV screening cutoff) on 4 vCPUs, summing to 62 s.", "G₀W₀@r²SCAN quasiparticle energies with their ground state (6 atoms, 144 k-points, 302 bands, 100 eV screening cutoff): 10 s on 16 vCPUs (AMD EPYC).", "r²SCAN+rVV10 single point with band energies (6 atoms, 225 k-points, bands at 24 k-points): 9 s on 4 vCPUs (Intel Xeon).", "r²SCAN single point, 2 runs (6 atoms): 4 s (98 k-points) and 16 s (432 k-points) on 4 vCPUs.", "r²SCAN single point with band energies, 3 runs (6 atoms, 225 k-points): from 3 s (bands at 21 k-points) to 8 s (bands at 31 k-points) on 4 vCPUs, summing to 19 s.", "r²SCAN+SOC single point with band energies (6 atoms, 225 k-points, with a search for the band edges over many further k-points): 5 s on 16 vCPUs (AMD EPYC).", "r²SCAN single point with band energies (6 atoms, 225 k-points, bands at 4 k-points): 5 s on 4 vCPUs (Intel Xeon 6975P-C).", "r²SCAN+rVV10 single point with band energies (6 atoms, 225 k-points, bands at 2 k-points): 7 s on 4 vCPUs (AMD EPYC).", "Together these used 12 vCPU-minutes."]}}